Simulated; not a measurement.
{"fragment": "CCHCCHCO", "formula": "C5H2O", "face": "Ni(111)", "about": "Part of a network of reactions for the thermal atomic layer deposition of Ni on itself. The slab was cut from the crystal at rev-vdW-DF2's lattice (a = 3.497 Å), and is 6.1 Å thick, with its lowest 50% of atoms held. It's a magnet in rev-vdW-DF2, with up to 0.7 μB on an atom, and the learned potentials that proposed its structures take no spin. In rev-vdW-DF2's tests of this slab with Cl, CO and an adatom, a finer k-mesh than the energies' moved an energy of adsorption by up to 0.01 eV (0.8%), a wider cell (where the site was the same) by 0.007 eV (0.4%), and more held layers by 0.01 eV (0.6%), where the percentages are of those energies' mean size. r²SCAN+rVV10 makes the clean slab a stronger magnet than rev-vdW-DF2 does (0.81 μB an atom against 0.65), and can stand apart on it: counted from CH₄ and H₂, it puts a C atom 0.48 eV higher, against at most 0.13 on the pure metals without spin.", "method": "Plane-wave PAW DFT. rev-vdW-DF2 made the structures and vibrations, from starts that learned potentials proposed, and r²SCAN+rVV10, optB88-vdW and RPBE are single points on those structures. optB88-vdW is close kin to rev-vdW-DF2, so their agreement shows little, and RPBE has no dispersion, so it binds large fragments too weakly. A star marks what is adsorbed. Each fragment is alone in its cell on a clean face, where a film that grows is crowded and rough. Energies are electronic, with no zero-point energy unless they say so. The slab is Ni64, with its lowest 32 atoms held, in a cell of 0.85 nm² by 22.5 Å, with a dipole correction. Its k-mesh is 2×2 shifted for structures and 3×3 shifted for energies, which are extrapolated from a Gaussian smearing of 0.2 eV. Each energy had a search for lower electronic states. rev-vdW-DF2's also tested for a magnet, and the other methods have spin only where it found one. Free molecules and solids were relaxed in rev-vdW-DF2 too, in cells and meshes of their own, and each method has one cutoff for them and the slab. Atoms count as bonded within 1.22 times the sum of their covalent radii plus 0.1 Å, and hollows of different stacking aren't told apart. Wavenumbers are with the slab held still, so by the reduced mass the stretch of a bond to one of its atoms is too low, by up to about half where that atom is much the lighter.", "search": "The learned potential PET-MAD relaxed 112 starts, which were made by docking it at random sites. It then tried 96 changes to the lowest. Another learned potential relaxed 144 more starts. DFT relaxed 3 of the proposed structures.", "known_errors": ["Against 9 binding energies of H, O and small molecules on Ru, Rh and Ir, derived from measurements, the mean absolute error was 0.33 eV (29% of the mean size) in rev-vdW-DF2, 0.49 (43%) in r²SCAN+rVV10, 0.33 (29%) in optB88-vdW and 0.29 (25%) in RPBE. In rev-vdW-DF2, all of them were too strong. RPBE's error is mostly that of NH₃ and two alkanes, which it binds too weakly or not at all. In rev-vdW-DF2, 7 differences between them of over 0.2 eV (0.61 on average) were 25% off, and 100% had the right sign. So rev-vdW-DF2 missed our pass mark (0.2 eV and 25%, with differences under 50% off and 85% right in sign). Trends between faces are barely tested. No measured case had a halogen, a precursor or a large ligand, or was on Mo or a compound.", "A random 75 early fragments were searched again, about three times as hard and from another seed. In rev-vdW-DF2 that found a state over 0.1 eV lower (3% of a mean formation energy) in 6 of them, by at most 0.8 eV. The larger ones among them had had about 50 to 65 starts on PET-MAD, where later ones have 112."], "first_starts_that_became_something_else_on_PET-MAD": {"CHCCCHCO*": 1, "CHCCHC* + CO*": 1, "CCHCCHC* + O*": 1, "CHC(C)CHCO*": 1}, "formation_energy_eV": {"reaction": "5 CH4(g) + H2O(g) → CCHCCHCO* + 10 H2(g)", "rev-vdW-DF2": 6.35, "r²SCAN+rVV10": 7.02, "optB88-vdW": 6.39, "RPBE": 8.47, "range": "2.12 eV, 30% of their mean size (0.67 eV without RPBE)", "signs": "agree"}, "in_rev-vdW-DF2": {"bonded": "C to 3 Ni (×3); C to 1 Ni (×2); O to 1 Ni", "bonds_to_the_slab_Å": {"C1–Ni(s)": [1.83, 1.83, 1.94], "C2–Ni(s)": [2.1], "C4–Ni(s)": [1.9, 2.17, 2.29], "C5–Ni(s)": [2.16], "C7–Ni(s)": [1.91, 2.08, 2.24], "O8–Ni(s)": [1.98]}, "own_bonds_Å": {"C1–C2": 1.41, "C2–H3": 1.1, "C2–C4": 1.45, "C4–C5": 1.42, "C5–H6": 1.1, "C5–C7": 1.43, "C7–O8": 1.28}, "bader_charge_e": -1.18, "bader_charges_e": {"C1": -0.42, "C2": -0.06, "H3": 0.06, "C4": -0.23, "C5": -0.07, "H6": 0.06, "C7": 0.5, "O8": -1.02}, "work_function_eV": {"clean": 5.33, "with_it": 4.98}, "d_band_centre_of_the_bonded_atoms_when_clean_eV": -1.46, "moment_of_the_cell_μB": {"clean": 41.45, "with_it": 38.61}, "largest_move_of_a_slab_atom_Å": 0.12, "wavenumbers_cm-1": "152 182 206 249 306 353 393 419 436 460 511 529 639 791 828 1077 1081 1122 1182 1308 1337 1375 2993 2998", "poses_and_their_eV_above_it_on_the_structures_mesh": [["C to 3 Ni (×3); C to 1 Ni (×2); O to 1 Ni", 0.0], ["C to 3 Ni (×3); C to 1 Ni (×2); O to 1 Ni", 0.1], ["C to 3 Ni (×2); C to 1 Ni (×3)", 0.27]], "structure_Å": "C1 0.00 0.00 1.20; C2 -1.10 0.28 2.04; H3 -1.02 0.93 2.92; C4 -2.37 -0.22 1.57; C5 -3.60 0.22 2.15; H6 -3.61 0.87 3.03; C7 -4.85 -0.14 1.55; O8 -5.99 0.26 1.98; Ni(s) 0.03 -1.40 0.02; Ni(s) -1.29 0.88 0.04; Ni(s) 1.22 0.80 0.10; Ni(s) -2.45 -1.38 0.06; Ni(s) -3.75 0.86 0.09; Ni(s) -4.93 -1.35 0.07; Ni(s) -6.27 0.82 0.10"}, "run_times": ["a search for a fragment's poses with the learned potential PET-MAD (72 atoms): 915 s on 16 vCPUs (Intel Xeon).", "relaxations with a learned potential, and not DFT (72 atoms): 23 s on one shared H100.", "rev-vdW-DF2 relaxation of a slab, 4 runs (64 to 72 atoms): 78 to 566 s each on 16 vCPUs (AMD EPYC, Intel Xeon).", "rev-vdW-DF2 single point on a slab, with a search for lower electronic states, 3 runs (64 to 72 atoms): 145 to 314 s each on 16 vCPUs (AMD EPYC, Intel Xeon).", "r²SCAN+rVV10 single point on a slab, with a search for lower electronic states, 2 runs (64 to 72 atoms): 550 to 1,255 s each on 16 vCPUs (Intel Xeon).", "optB88-vdW single point on a slab, with a search for lower electronic states, 2 runs (64 to 72 atoms): 158 to 181 s each on 16 vCPUs (AMD EPYC).", "RPBE single point on a slab, with a search for lower electronic states, 2 runs (64 to 72 atoms): 192 to 316 s each on 16 vCPUs (Intel Xeon).", "rev-vdW-DF2 force constants of an adsorbate by finite differences in the DFT code, 2 runs (72 atoms): 404 to 445 s each on 16 vCPUs (AMD EPYC)."]}